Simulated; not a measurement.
{"formula": "FeP2", "space_group": "Pnnm", "property": "point defect", "of": {"defect": "interstitial H"}, "method": {"name": "r²SCAN supercell at one k-point, searched from several starting structures in PBEsol, corrected for its size, and set against HSE06's band edges", "program": "VASP 6.6.1, with our DFT code for the band edges and the permittivity, and pydefect 0.10.1 for the correction", "known_error": "Hydrogen's levels were 0.07 eV from measured ones on average in eight semiconductors; formation energies were 0.5 eV off for Schottky and Frenkel pairs, nearly all in halides, and a like calculation of neutral oxygen vacancies was 0.8 eV off."}, "notes": ["Charges from +1 to −1 were calculated, in a supercell of 72 atoms whose images lie 9.9 Å apart. There, at one mean-value k-point, away from Γ, VASP relaxed twelve defect structures with PBEsol, and then, with r²SCAN, the best at each charge that the defect held. A relaxation stops, often at its first step in the second functional, once it is predicted to gain under 4 meV more in the first or 8 meV in the second, and that gain is counted. One that runs out of steps may have up to 50 meV left. The size correction (after Kumagai and Oba) uses a static permittivity of 27 to 37 by axis.", "H₂ is taken as no richer than at 1000 K and 1 bar, and all else is at 0 K.", "Only the nearest neighbours are listed, so longer bonds may be left out. HSE06 may make the gap of a non-magnetic compound of Fe far too wide, as it does pyrite's by over 1 eV, so levels may lie nearer one edge or both than is given. The edges' error also passes into the formation energies of charged states, and of those with a shallow or localised carrier."], "caution": "Some of these results are doubtful; see the notes after them.", "structure": {"cell": {"a": 4.928, "b": 5.633, "c": 2.718}, "sites": [["Fe", "2a", 0, 0, 0], ["P", "4g", 0.1713, 0.3692, 0]], "relaxed_in": "r²SCAN", "starting_structure": "a calculated one from the Materials Project"}, "values": {"host_band_gap_eV": 1.57, "stable_charges": [1, 0], "further_charges_may_be_stable": true, "transition_levels": [{"charges": "+1/0", "above_valence_band_eV": null, "below_conduction_band_eV": null}], "formation_energy_with_fermi_level_at_valence_band_top_eV": {"+1": 0.65, "0": null}, "formation_energy_with_fermi_level_in_mid_gap_eV": 1.44, "growth_for_these_energies": {"favours_the_defect": "most", "chemical_potentials_from_elements_at_0_K_eV": {"H": -0.71}, "in_equilibrium_with": ["H₂ gas at 1000 K and 1 bar"]}}, "ground_state": {"method": "r²SCAN", "program": "our DFT code", "energy_above_hull_meV_per_atom": 0, "magnetic_order": "none"}, "notes_on_the_results": {"notes": ["Aligned by the mean electrostatic potential, HSE06's valence-band top lies 0.52 eV below r²SCAN's, and its conduction-band bottom 0.40 eV above r²SCAN's, whose gap is 0.65 eV with the supercell's settings. Unless it is said below, a deep level stays put while those edges move, so its depth changes by that edge's shift.", "The level (+1/0) isn't settled: at a charge of 0, not every starting structure settled in the search for a distortion that traps its electron. It isn't known whether the defect can turn negative.", "At a charge of +1, it has 2 Fe at 1.65 Å and 2 P at 1.95 Å.", "These further numbers aren't settled. With a calculated band mass of 1.2 free-electron masses, a hydrogen-like model would bind the electron at a charge of 0 by roughly 0.018 eV.", "These numbers aren't settled, and are only for information. With the Fermi level at the valence-band top, the formation energy came out at 2.20 eV or less at a charge of 0. A bound isn't a run's energy, but that of the next charge with a weakly bound carrier added.", "The remaining notes are on the crystal's structure and ground state.", "At its size, the gap in r²SCAN is typically 20 to 40% too narrow, by our tests, and can be under half the real one."]}, "run_times": {"this_property": ["Our DFT code, r²SCAN single point (6 atoms, 108 k-points): 5 s on 4 vCPUs (AMD EPYC).", "Our DFT code, HSE06 single point with band energies (6 atoms, 250 k-points, bands at 5 k-points): 66 s on 16 vCPUs (AMD EPYC).", "Our DFT code, r²SCAN single point with band energies (6 atoms, 270 k-points, bands at 4 k-points): 5 s on 4 vCPUs (AMD EPYC).", "Our DFT code, r²SCAN DFPT Γ-point phonons, permittivity and Born charges with their ground state (6 atoms, 320 k-points, further k-points of its own for the field's response): 24 s on 16 vCPUs (AMD EPYC).", "pydefect, finite-size charge corrections, 12 runs: 2 to 3 s each on 4 vCPUs (AMD EPYC), summing to 25 s.", "Its runs, timed or not, include those on the perfect crystal, and any on an element, but not those behind its hull of competing phases."]}}